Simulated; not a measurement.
{"formula": "La6MoO12", "space_group": "R-3", "property": "doping limits", "method": {"name": "r²SCAN supercells of the charged native defects, at one k-point, corrected for their size, and set against HSE06's band edges", "program": "VASP 6.6.1, with our DFT code for the band edges and the permittivity, and pydefect 0.10.1 for the correction", "known_error": "Where two crystals' limits differed by 0.75 eV or more, the one with the lower value had reached the higher measured carrier density in 26 of 26 p-type pairs, mostly against three oxides, and 36 of 47 n-type ones, and in wide gaps the limits can be too hopeful by 0.7 eV or more."}, "notes": ["The limits are from vacancies of La, Mo and O; the vacancy of a whole MoO₆ ion; interstitial La, Mo and O; the antisites O on La, O on Mo, La on O, Mo on O, Mo on La and La on Mo. Net charges are in brackets, with any spin. With its electrons paired, each is taken at its usual charges, or, if it has none, at growing charges of both signs, up to one that is too great for it, and beyond 4 only as far as its ions' full charges lead. Unpaired electrons are tried where one of those states has a level for them. A listed state needn't be the defect's stable one anywhere in the gap, and at a high charge may include carriers that the host traps beside it. No molecular ion was calculated as an interstitial. The supercell has 57 atoms, and its images lie 9.9 Å apart. There, at one mean-value k-point, away from Γ, VASP relaxed 99 defect structures with PBEsol, and then, with r²SCAN, each defect's best at each charge that it held. A relaxation stops, often at its first step in the second functional, once it is predicted to gain under 4 meV more in the first or 8 meV in the second, and that gain is counted. One that runs out of steps may have up to 50 meV left. The size correction (after Kumagai and Oba) uses a static permittivity of 22 to 36 by axis.", "A limit is the Fermi level at which the first of these native defects costs nothing, and says nothing of whether a dopant dissolves or is shallow.", "The remaining notes are on the crystal's structure and ground state.", "The gap in r²SCAN is typically 20 to 30% too narrow, by our tests."], "caution": "Some of these results are doubtful; see the notes after them.", "values": {"host_band_gap_eV": 3.72, "p_type_limit_above_valence_band_eV": 1.35, "n_type_limit_below_conduction_band_eV": 0.69, "growth_for_these_limits": "the best for each doping", "are_only_lower_bounds": true}, "structure": {"cell": {"a": 10.294, "c": 9.939}, "sites": [["La", "18f", 0.0482, 0.2566, 0.6486], ["Mo", "3a", 0, 0, 0], ["O", "18f", 0.0375, 0.2277, 0.4046], ["O", "18f", 0.0403, 0.1754, 0.8939]], "relaxed_in": "r²SCAN", "starting_structure": "a calculated one from the Alexandria database"}, "ground_state": {"method": "r²SCAN", "program": "our DFT code", "energy_above_hull_meV_per_atom": 8, "magnetic_order": "none"}, "notes_on_the_results": {"notes": ["Aligned by the mean electrostatic potential, HSE06's valence-band top lies 0.66 eV below r²SCAN's, and its conduction-band bottom 0.29 eV above r²SCAN's, whose gap is 2.78 eV with the supercell's settings. HSE06 can make a gap this wide too narrow, and both limits too hopeful. In our tests the limits were up to 0.7 eV too hopeful in main-group oxides and nitrides, and the gaps fell shortest in salts, while those of titanates and a tantalate were about right. The chemical potentials are bounded by the crystal's competing phases, calculated in our DFT code with r²SCAN at 0 K, and by O₂ at 1000 K and 1 bar, with free energies from CODATA and the NIST-JANAF tables. Any lower form of its own formula is ignored. These energies put the crystal 8 meV per atom above its competing phases of other formulas, which is within the functional's error, so it is taken as level with them, which narrows the chemical potentials' range or fixes them.", "p-type limit: 1.35 eV, counted from the valence-band top into the gap. With the Fermi level there, Mo on La (3+) costs nothing. This is with chemical potentials, counted from the elements at 0 K, of −7.56 eV for La, −6.90 eV for Mo and −1.10 eV for O, in equilibrium with O₂ gas at 1000 K and 1 bar, solid La₂O₃ from the Materials Project and solid La₂MoO₆ from the Materials Project.", "In that growth, with the Fermi level at the valence-band top, the formation energies, in the order in which the donors would pin it, are −4.06 eV for Mo on La (3+), −2.55 eV for the O vacancy (2+), −6.42 eV for interstitial Mo (6+), −8.14 eV for Mo on O (8+), −4.60 eV for interstitial Mo (5+, spin 1/2), −6.14 eV for Mo on O (7+, spin 1/2), −1.87 eV for interstitial La (3+), −1.21 eV for Mo on La (2+, spin 1/2), −3.30 eV for the MoO₆ vacancy (6+), −3.20 eV for Mo on O (6+), −2.47 eV for La on O (5+), −2.04 eV for Mo on O (5+, spin 1/2), 0.04 eV for La on O (4+, spin 1/2), 0.70 eV for interstitial La (2+, spin 1/2), 0.46 eV for the O vacancy (+, spin 1/2), 1.87 eV for Mo on O (4+), 2.21 eV for La on O (3+), 3.31 eV for O on La (3+, spin 1), 4.49 eV for Mo on O (3+, spin 1/2), 4.66 eV for O on La (2+, spin 3/2), 5.71 eV for O on Mo (2+, spin 1), 7.50 eV for Mo on O (2+), 5.46 eV for O on La (+) and 6.82 eV for O on Mo (+, spin 1/2). For a lower form of O on La (3+, spin 1), a lower form of La on O (5+) and a lower form of Mo on O (4+) there is only a rough estimate from PBEsol, by which each would pin the Fermi level later. Mo on La (3+) has 5 O at 1.76 to 1.92 Å, where La had 7 O at 2.33 to 2.76 Å (of which 2 O are now 3.28 to 3.62 Å away), and lies 0.5 Å off the site, and one O atom has moved 1.0 Å towards the defect's site.", "n-type limit: 0.69 eV, counted from the conduction-band bottom into the gap. With the Fermi level there, La on Mo (3−) costs nothing. This is with chemical potentials, counted from the elements at 0 K, of −4.79 eV for La, −1.37 eV for Mo and −2.95 eV for O, in equilibrium with solid La₂O₃ from the Materials Project, solid La₂MoO₆ from the Materials Project and solid La₄Mo₂O₁₁ from the Materials Project.", "In that growth, with the Fermi level at the conduction-band bottom, the formation energies, in the order in which the acceptors would pin it, are −2.06 eV for La on Mo (3−), −0.26 eV for interstitial O (3−, spin 1/2), 0.04 eV for interstitial O (2−), 1.36 eV for the Mo vacancy (6−), 0.87 eV for the La vacancy (3−), 2.51 eV for O on La (5−), 1.40 eV for La on Mo (2−, spin 1/2), 3.57 eV for the Mo vacancy (5−, spin 1/2), 4.57 eV for O on Mo (6−), 3.75 eV for O on La (4−, spin 1/2), 5.90 eV for O on Mo (5−, spin 1/2), 4.27 eV for O on La (3−), 3.37 eV for the La vacancy (2−, spin 1/2), 7.53 eV for O on Mo (4−), 2.30 eV for interstitial O (−, spin 1/2), 6.05 eV for O on La (2−, spin 1/2), 9.18 eV for O on Mo (3−, spin 1/2), 11.46 eV for O on Mo (2−, spin 1), 8.60 eV for O on La (−) and 13.96 eV for O on Mo (−, spin 3/2). La on Mo (3−) has 6 O at 2.39 Å, where Mo had 6 O at 1.95 Å.", "O on Mo (4+) and O on Mo (3+) are left out, since each doesn't hold that charge here, and takes electrons from the valence band or from distant atoms. La on O (+), O on Mo (8−), O on Mo (7−), La on O (−), Mo on O (2−) and Mo on O (−) are left out, since each doesn't hold that charge here, and gives electrons to the conduction band or to distant atoms. Whether a defect holds a charge was tested only in PBEsol or r²SCAN, so a state that is left out might be held with the Fermi level between r²SCAN's band edge and HSE06's. One of the runs for O on Mo (8−) gave no usable energy, so a cheaper form may have been missed. A hole or an electron in a wide orbital that is made of a band's own states is taken to move with that band's edge from r²SCAN to HSE06. The formation energies above include that change, which is 0.66 eV for O on La (2+, spin 3/2) and 0.66 eV for La on Mo (2−, spin 1/2).", "A self-trapped electron in the perfect crystal, which isn't counted here, costs nothing with the Fermi level 0.79 eV below the conduction-band bottom, so by this method it pins the Fermi level there first."]}, "run_times": {"this_property": ["Our DFT code, r²SCAN single point (19 atoms, 54 k-points): 9 s on 4 vCPUs (Intel Xeon 6975P-C).", "Our DFT code, HSE06 single point with band energies (19 atoms, 54 k-points, bands at 2 k-points): 2.5 min on 16 vCPUs (AMD EPYC).", "Our DFT code, r²SCAN single point with band energies (19 atoms, 81 k-points, bands at 4 k-points): 19 s on 4 vCPUs (Intel Xeon Platinum 8488C).", "Our DFT code, r²SCAN DFPT Γ-point phonons, permittivity and Born charges with their ground state (19 atoms, 54 k-points, further k-points of its own for the field's response): 2.0 min on 4 vCPUs (Intel Xeon 6975P-C).", "pydefect, finite-size charge corrections, 147 runs: 2 to 4 s each on 4 vCPUs (AMD EPYC), summing to 6.7 min.", "Its runs, timed or not, include those on the perfect crystal, and any on an element, but not those behind its hull of competing phases."]}}